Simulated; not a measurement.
{"formula": "Ag8GeS6", "space_group": "Pna2_1", "property": "point defect", "of": {"defect": "Cl on S's site", "site": ["S", "4a", 0.1204, 0.2709, -0.0056]}, "method": {"name": "r²SCAN supercell at one k-point, searched from several starting structures in PBEsol, corrected for its size, and set against HSE06's band edges", "program": "VASP 6.6.1, with our DFT code for the band edges and the permittivity, and pydefect 0.10.1 for the correction"}, "notes": ["Charges from +1 to −1 were calculated, in a supercell of 120 atoms whose images lie 13.0 Å apart. There, at one mean-value k-point, away from Γ, VASP relaxed 13 defect structures with PBEsol, and then, with r²SCAN, the best at each charge that the defect held. A relaxation stops, often at its first step in the second functional, once it is predicted to gain under 4 meV more in the first or 8 meV in the second, and that gain is counted. One that runs out of steps may have up to 50 meV left. The size correction (after Kumagai and Oba) uses a static permittivity taken as 13.6 to 17.6 by axis. In our DFT code's perturbation theory with r²SCAN a polar vibration is too near zero in frequency to fix the permittivity, and that vibration is taken as real and very soft. Of three sites it is on the one that is lowest at a charge of +1, by 0.06 and 0.36 eV in PBEsol. Its other charges were started only there, and on another site its levels may differ. Of the six sites that S has, only three were calculated.", "Only the nearest neighbours are listed, so longer bonds may be left out.", "The remaining notes are on the crystal's structure and ground state.", "r²SCAN puts Cu's and Ag's filled d levels too high, so such a compound's gap is typically 0.6 to 1.1 eV too narrow, and can close."], "structure": {"cell": {"a": 15.187, "b": 7.489, "c": 10.618}, "sites": [["Ag", "4a", 0.0137, 0.0175, 0], ["Ag", "4a", 0.059, 0.2337, 0.2236], ["Ag", "4a", 0.0683, 0.5725, 0.9048], ["Ag", "4a", 0.0911, 0.6064, 0.5825], ["Ag", "4a", 0.1324, 0.2698, 0.7582], ["Ag", "4a", 0.2234, 0.0057, 0.9714], ["Ag", "4a", 0.2305, 0.8765, 0.5755], ["Ag", "4a", 0.2407, 0.6353, 0.7945], ["Ge", "4a", 0.1234, 0.7317, 0.2372], ["S", "4a", 0.004, 0.7274, 0.1164], ["S", "4a", 0.1139, 0.8259, 0.7549], ["S", "4a", 0.1204, 0.2709, -0.0056], ["S", "4a", 0.1217, 0.4942, 0.3631], ["S", "4a", 0.1276, 0.9727, 0.3612], ["S", "4a", 0.2402, 0.7286, 0.1125]], "relaxed_in": "r²SCAN", "starting_structure": "a measured one from the Crystallography Open Database"}, "values": {"host_band_gap_eV": 1.53, "stable_charges": [1, 0], "transition_levels": [{"charges": "+1/0", "above_valence_band_eV": 1.52, "below_conduction_band_eV": 0.01, "kind": "shallow donor"}], "formation_energy_with_fermi_level_at_valence_band_top_eV": {"+1": -0.43, "0": 1.09, "-1": 3.2}, "formation_energy_with_fermi_level_in_mid_gap_eV": 0.33, "growth_for_these_energies": {"favours_the_defect": "most", "chemical_potentials_from_elements_at_0_K_eV": {"Cl": -1.28, "S": -0.49}, "in_equilibrium_with": ["elemental Ag", "solid Ag₆GeS₄Cl₂ from the Materials Project"]}}, "ground_state": {"method": "r²SCAN", "program": "our DFT code", "energy_above_hull_meV_per_atom": 0, "magnetic_order": "none"}, "notes_on_the_results": {"notes": ["Aligned by the mean electrostatic potential, HSE06's valence-band top lies 0.49 eV below r²SCAN's, and its conduction-band bottom 0.10 eV above r²SCAN's, whose gap is 0.94 eV with the supercell's settings. Unless it is said below, a deep level stays put while those edges move, so its depth changes by that edge's shift.", "The level (+1/0) is shallow: no deeper state of its electron was found by a search that began in PBEsol, and a hydrogen-like model with a calculated band mass of 0.22 free-electron masses binds it by roughly 0.012 eV. No negative state was found to be stable in the gap (though the crossing (+1/−1) lies only 0.28 eV inside the conduction band).", "At a charge of +1, it has 4 Ag at 2.58 to 3.11 Å, where S had 6 Ag at 2.50 to 2.62 Å (of which 2 Ag are now 3.21 to 3.32 Å away), and 2 Ag atoms have moved 0.8 Å off their sites.", "At a charge of −1 it or the atoms near it can rearrange, but the best such structure that was found misses being stable by 0.58 eV where it comes nearest: it has 5 Ag at 2.55 to 3.09 Å, where S had 6 Ag at 2.50 to 2.62 Å (of which 2 Ag are now 3.33 to 3.48 Å away), and lies 1.0 Å off the site, and 2 Ag atoms have moved 1.1 Å off their sites.", "At a charge of −1 at least one starting structure didn't settle, or rearranged the whole cell, and is left out. At a charge of −1 the extra electrons spread widely from each of the search's usual starting structures that settled in PBEsol, whose conduction band lies too low. So four distorted starting structures were relaxed again at a k-point where that band lies 0.51 eV higher. The lowest structure that kept those electrons localised was relaxed in r²SCAN at the usual k-point, and kept them there too.", "Cl₂ is taken as no richer than at 1000 K and 1 bar, and all else is at 0 K. With the Fermi level less than 0.43 eV above the valence-band top its energy is below zero, so it would form until it had pushed the Fermi level back."], "on_the_method": {"known_error": "Twenty donors' levels were 0.15 eV from measured ones on average, but the seven deeper than 0.1 eV were 0.4 off and the worst 1.4; formation energies were 0.5 eV off for Schottky and Frenkel pairs, nearly all in halides, and a like calculation of neutral oxygen vacancies was 0.8 eV off."}}, "run_times": {"this_property": ["Our DFT code, r²SCAN single point (60 atoms, 12 k-points): 22 s on 16 vCPUs (AMD EPYC).", "Our DFT code, HSE06 single point (60 atoms, 4 k-points): 5.1 min on 32 vCPUs (AMD EPYC).", "Our DFT code, r²SCAN single point with band energies (60 atoms, 16 k-points, bands at 4 k-points): 32 s on 16 vCPUs (AMD EPYC).", "Our DFT code, r²SCAN DFPT Γ-point phonons, permittivity and Born charges with their ground state (60 atoms, 24 k-points, 90-point k-mesh for the density and further k-points of its own for the field's response): 20 min on 32 vCPUs (AMD EPYC).", "pydefect, finite-size charge corrections, 13 runs: 2 to 3 s each on 4 vCPUs (AMD EPYC), summing to 31 s.", "Its runs, timed or not, include those on the perfect crystal, and any on an element, but not those behind its hull of competing phases."]}}